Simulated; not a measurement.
{"formula": "RuAu2Zn5", "space_group": "I4/mmm", "property": "Mössbauer parameters", "of": {"nucleus": "197Au"}, "method": {"name": "r²SCAN", "program": "dft", "known_error": "Those of linear gold(I) were 11 to 38% too small, and those of square-planar gold(III) up to 1.9 mm/s off, most of all where the measured one is near zero."}, "notes": ["Spin–orbit coupling is left out, which can move the gradients at and beside Au. In our tests it moved some heavy elements' by next to nothing, and Bi's in Bi₂Se₃ by over half."], "values": {"sites": {"Au": {"isomer_shift_mm_per_s": null, "quadrupole_splitting_mm_per_s": 0.76, "Vzz_1e21_V_per_m2": 7.16, "asymmetry": 0, "Vzz_axis": "along c"}}}, "structure": {"cell": {"a": 3.973, "c": 14.826}, "sites": [["Ru", "2a", 0, 0, 0], ["Au", "4e", 0, 0, 0.236], ["Zn", "2b", 0, 0, 0.5], ["Zn", "8g", 0, 0.5, 0.1171]], "relaxed_in": "r²SCAN", "starting_structure": "a calculated one from the Alexandria database"}, "ground_state": {"method": "r²SCAN", "program": "dft", "energy_above_hull_meV_per_atom": 29, "magnetic_order": "none"}, "notes_on_the_results": {"notes": ["The parameters are for atoms at rest. Velocities are for the γ ray of 77.3 keV. The splitting has the sign of eQVzz, for the ground level's tabulated quadrupole moment Q of +547 mb (Stone, IAEA, INDC(NDS)-0833, 2021).", "At Au the isomer shift comes out as +1.55 mm/s.", "By Löwdin's projections in the DFT code, Au's d orbitals hold 9.77 electrons, and dxy + dx²−y² − (dxz + dyz)/2 − dz² is −0.01, with z along the axis of Vzz. These counts move charge from anions to cations, so they compare only between sites with like neighbours, and to about 0.03 electron. A positive imbalance makes Vzz more positive, but uneven p orbitals, which aren't counted, often outweigh it.", "The isomer shift is against a source in Pt, from the density at the nucleus by a straight line that is fitted to the measured shifts of 12 sites. It misses those by nearly a fifth of their range, so the shift isn't given as a value."]}, "run_times": {"this_property": ["r²SCAN single point with electric field gradients (8 atoms, 3,456 k-points): 62 s on 4 vCPUs (Intel Xeon).", "r²SCAN single point with electric field gradients on a coarser k-mesh as a check (8 atoms, 1,728 k-points): 20 s on 4 vCPUs (Intel Xeon).", "r²SCAN single point (8 atoms, 800 k-points): 26 s on 4 vCPUs (AMD EPYC).", "Together these used 7.2 vCPU-minutes."]}}